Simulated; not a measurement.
{"formula": "W2Rh3Ir3", "space_group": "P-6m2", "property": "orbital make-up of the electronic states", "method": {"name": "r²SCAN, with Löwdin's projections of the states", "program": "our DFT code", "known_error": "In our tests on 61 crystals, our DFT code and VASP agreed within 0.05 eV on a centre and 1 point on a share nine times in ten, but another choice of orbitals often changes a share by 10 to 60% of itself, and typically moves a centre by 0.1 eV, or by 0.3 for an early metal's d and 0.7 for a metal's p."}, "notes": ["Our DFT code projects the states on free atoms' orbitals, made orthogonal by Löwdin's method, and our own script averages over energy, so counts and shares are approximate.", "A shell's centre is the mean energy of the middle 80% of its filled states, over all its element's atoms, and its marks are the means around their 10% and 90% points. Its count includes its share of the bonds, so a formally empty shell has one too.", "Energies are from the Fermi level, and states are counted down to −12 eV, or −17 for W 5d. A shell may have gaps between its marks, so its centre is a mean and needn't be a level. Weight in a distant band can pull a mark far out, and the centre too.", "Densities of states are of both spins, and are converged to about 5%, except beside narrow peaks and in dips. Those at the Fermi level are averaged over about 0.1 eV, so beside a steep edge they take in its tail.", "The rest of the states lies in shells that aren't named, such as most elements' outer s, or in no orbital, as between the atoms. Most metals' empty p shells aren't projected on, so their neighbours' counts and shares take in part of that weight.", "These states are calculated without spin–orbit coupling, which would split Ir 5d and W 5d."], "structure": {"cell": {"a": 5.486, "c": 4.371}, "sites": [["W", "1a", 0, 0, 0], ["W", "1d", "1/3", "2/3", 0.5], ["Rh", "3j", 0.4997, 0.5003, 0], ["Ir", "3k", 0.8325, 0.1675, 0.5]], "relaxed_in": "r²SCAN", "starting_structure": "a calculated one from the Open Quantum Materials Database"}, "values": {"filled_shells": {"W 5d": {"electrons_per_atom": 4.8, "centre_eV": -3.82, "lower_mark_eV": -6.7, "upper_mark_eV": -1.2}, "Rh 4d": {"electrons_per_atom": 8.2, "centre_eV": -3.59, "lower_mark_eV": -6.2, "upper_mark_eV": -1.2}, "Ir 5d": {"electrons_per_atom": 7.8, "centre_eV": -4.06, "lower_mark_eV": -6.6, "upper_mark_eV": -1.4}}, "states_at_the_fermi_level_per_eV_per_atom": 0.67, "mean_states_per_eV_per_atom_in_ranges_from_the_fermi_level": {"−1.5 to 0 eV": 0.65, "−0.3 to 0 eV": 0.53, "0 to 0.3 eV": 0.72, "0 to 1.5 eV": 0.88}, "shares_at_the_fermi_level_percent": {"Rh 4d": 44, "Ir 5d": 31, "W 5d": 19, "the rest": 6}, "states_at_the_fermi_level_per_eV_per_atom_of_its_element": {"W 5d": 0.51, "Rh 4d": 0.79, "Ir 5d": 0.54}}, "ground_state": {"method": "r²SCAN", "program": "our DFT code", "energy_above_hull_meV_per_atom": 0, "magnetic_order": "none"}, "notes_on_the_results": {"notes": ["Within 1.5 eV of the Fermi level the density of states, per eV and atom and averaged over about 0.1 eV, is highest (1.42) at the lower end of that range. Within 1.5 eV of the Fermi level it is lowest (0.42) at −0.50 eV."]}, "run_times": {"this_property": ["Our DFT code, r²SCAN single point with density of states (8 atoms, 8×8×8 k-mesh, 2,940-point k-mesh for the density of states): 1.7 min on 4 vCPUs (Intel Xeon)."]}}